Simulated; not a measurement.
{"formula": "V4Ru5In", "space_group": "P4/mmm", "property": "plasma frequency and Fermi velocity", "method": {"name": "r²SCAN", "program": "The DFT code and BoltzTraP2 26.3.1", "known_error": "In our tests on 28 metals, its plasma frequencies missed the measured ones by 13% in the median and were mostly too high, most of all in the magnets Fe and FeSn, at 1.7 and 2.6 times the measured."}, "notes": ["BoltzTraP2 interpolated the bands from 952 irreducible k-points. The sums over the Fermi surface are at 300 K, without spin–orbit coupling. The plasma frequency is Drude's, unscreened. All electrons are taken to have one mean free path λ, which isn't calculated. Correlations that make electrons heavier are left out.", "These are the figures of the magnetic order that is given, and can change much with that order.", "The remaining notes are on the crystal's structure and ground state.", "r²SCAN can give a metal moments that are too large, or that the real one lacks, and can choose the wrong order."], "caution": "The crystal's structure or ground state is in some doubt; see the notes after the results.", "values": {"plasma_frequency_eV": 3.24, "rms_fermi_velocity_1e5_m_per_s": 2.57, "resistivity_times_mean_free_path_1e-16_ohm_m2": 14.0, "lowest_plasma_frequency_eV": 1.41, "highest_plasma_frequency_eV": 3.84, "resistivity_times_mean_free_path_along_best_axis_1e-16_ohm_m2": 10.2, "resistivity_times_mean_free_path_along_worst_axis_1e-16_ohm_m2": 52.0, "spin_polarisation_of_current_percent": 12}, "structure": {"cell": {"a": 3.004, "c": 15.581}, "sites": [["V", "2g", 0, 0, 0.0962], ["V", "2g", 0, 0, 0.2907], ["Ru", "1c", 0.5, 0.5, 0], ["Ru", "2h", 0.5, 0.5, 0.1887], ["Ru", "2h", 0.5, 0.5, 0.3754], ["In", "1b", 0, 0, 0.5]], "relaxed_in": "r²SCAN", "starting_structure": "a calculated one from the Alexandria database"}, "ground_state": {"method": "r²SCAN", "program": "dft", "energy_above_hull_meV_per_atom": 6, "magnetic_order": "ferromagnetic", "kind_of_order_is_decided_in_this_method": false}, "notes_on_the_results": {"notes": ["The plasma frequency is 3.84 eV in the ab plane and 1.41 along c, with a root mean square of 3.24.", "The resistivity times λ is 10.2 × 10⁻¹⁶ Ω m² in the ab plane and 52.0 along c, with a harmonic mean of 14.0.", "The mean plasma frequency is 2.42 eV for the majority spin and 2.15 eV for the minority spin, which add in squares. In these sums the two spins have 0.71 and 0.15 states per eV and atom, with root-mean-square velocities of 2.11 and 4.14 × 10⁵ m/s. With one relaxation time, the current's spin polarisation is 12%, in favour of the majority spin.", "The remaining notes are on the crystal's structure and ground state.", "The magnetic order is undecided, since the lowest states are too close to rank with confidence."]}, "run_times": {"this_property": ["r²SCAN single point with band energies, 8 runs (10 atoms, 676 k-points, spin-polarised): from 19 s (bands at 63 k-points) to 34 s (bands at 320 k-points) on 16 vCPUs (AMD EPYC), summing to 3.6 min.", "BoltzTraP2, band interpolation and Boltzmann transport, 4 runs (10 atoms): from 10 s (24 bands, 63 irreducible k-points) to 19 s (25 bands, 952 irreducible k-points) on 4 vCPUs (AMD EPYC), summing to 52 s.", "Together these used 61 vCPU-minutes."]}}